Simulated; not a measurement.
{"formula": "Mg2Cd3TeS4", "space_group": "I-4m2", "property": "point defect", "of": {"defect": "Cd on Mg's site"}, "method": {"name": "r²SCAN+rVV10 supercell at one k-point, searched from several starting structures in PBEsol, corrected for its size, and set against HSE06's band edges", "program": "VASP 6.6.1, with our DFT code for the band edges and the permittivity, and pydefect 0.10.1 for the correction"}, "notes": ["Charges from +2 to −2 were calculated, in a supercell of 90 atoms whose images lie 12.6 Å apart. There, at one mean-value k-point, away from Γ, VASP relaxed 17 defect structures with PBEsol, and then, with r²SCAN+rVV10, the best at each charge that the defect held. A relaxation stops, often at its first step in the second functional, once it is predicted to gain under 4 meV more in the first or 8 meV in the second, and that gain is counted. One that runs out of steps may have up to 50 meV left. The size correction (after Kumagai and Oba) uses a static permittivity of 8.2 to 8.3 by axis.", "An electron that might trap itself beside it wasn't sought. Only the nearest neighbours are listed, so longer bonds may be left out.", "The remaining notes are on the crystal's structure and ground state.", "The gap in r²SCAN+rVV10 is typically 20 to 30% too narrow, by our tests."], "caution": "Some of these results are doubtful; see the notes after them.", "values": {"host_band_gap_eV": 1.77, "stable_charges": [0], "transition_levels": [], "formation_energy_with_fermi_level_at_valence_band_top_eV": {"0": -0.09}, "formation_energy_with_fermi_level_in_mid_gap_eV": -0.09, "growth_for_these_energies": {"favours_the_defect": "most", "chemical_potentials_from_elements_at_0_K_eV": {"Cd": 0.0, "Mg": -1.83}, "in_equilibrium_with": ["the phases into which the crystal would decompose, in its place", "solid CdS from the Materials Project", "solid MgS from the Materials Project"]}}, "structure": {"cell": {"a": 4.211, "c": 28.906}, "sites": [["Mg", "4e", 0, 0, 0.4066], ["Cd", "2a", 0, 0, 0], ["Cd", "4e", 0, 0, 0.1875], ["Te", "2c", 0, 0.5, 0.25], ["S", "4f", 0, 0.5, 0.0495], ["S", "4f", 0, 0.5, 0.6375]], "relaxed_in": "r²SCAN+rVV10", "starting_structure": "a calculated one, made by putting other elements into a structure from the Materials Project or the Crystallography Open Database and relaxing it with the learned potential PET-OMat"}, "ground_state": {"method": "r²SCAN+rVV10", "program": "our DFT code", "energy_above_hull_meV_per_atom": 51, "magnetic_order": "none"}, "notes_on_the_results": {"notes": ["Aligned by the mean electrostatic potential, HSE06's valence-band top lies 0.26 eV below r²SCAN+rVV10's, and its conduction-band bottom 0.18 eV above r²SCAN+rVV10's, whose gap is 1.32 eV with the supercell's settings. These values leave out spin–orbit coupling, which narrows the ground state's gap by 0.09 eV. Unless it is said below, a deep level stays put while those edges move, so its depth changes by that edge's shift.", "The defect is neutral at every Fermi level, with no level in the gap.", "At a charge of 0, it has 4 S at 2.56 Å, where Mg had 4 S at 2.46 Å.", "These energies put the crystal 51 meV per atom above its competing phases of other formulas, so it is taken as level with them, which narrows the chemical potentials' range or fixes them.", "With the Fermi level at the valence-band top, the formation energy is 3.11 eV at a charge of +2. By these runs that charge is never stable, and in a larger cell the defect may not keep it.", "No growth is in equilibrium with so unstable a crystal. Its own atoms' chemical potentials are on average 0.05 eV higher than those that are used, and one element's may be many times that, which would shift the formation energies, but not the levels. When neutral it costs about nothing, so it mixes freely with the host."], "on_the_method": {"known_error": "This sort of defect wasn't checked systematically, but donors' levels deeper than 0.1 eV were 0.4 eV from measured ones on average, and anion vacancies' 0.6 eV; formation energies were 0.5 eV off for Schottky and Frenkel pairs, nearly all in halides, and a like calculation of neutral oxygen vacancies was 0.8 eV off."}}, "run_times": {"this_property": ["Our DFT code, r²SCAN single point, 2 runs (10 atoms): 8 s (49 k-points) and 33 s (243 k-points) on 4 vCPUs (Intel Xeon).", "Our DFT code, r²SCAN single point with band energies, 2 runs (10 atoms, 49 k-points): 5 s (bands at 8 k-points) and 15 s (bands at 34 k-points) on 4 vCPUs (AMD EPYC).", "Our DFT code, HSE06 single point with band energies (10 atoms, 81 k-points, bands at 1 k-point): 97 s on 16 vCPUs (AMD EPYC).", "Our DFT code, r²SCAN single point with band energies (10 atoms, 81 k-points, bands at 4 k-points): 11 s on 4 vCPUs (AMD EPYC).", "Our DFT code, r²SCAN DFPT Γ-point phonons, permittivity and Born charges with their ground state (10 atoms, 81 k-points, 200-point k-mesh for the density and further k-points of its own for the field's response): 67 s on 16 vCPUs (AMD EPYC).", "pydefect, finite-size charge corrections, 15 runs: 2 to 3 s each on 4 vCPUs (AMD EPYC), summing to 38 s.", "Its runs, timed or not, include those on the perfect crystal, and any on an element, but not those behind its hull of competing phases."]}}